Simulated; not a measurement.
{"formula": "Rb3MgH5", "space_group": "I4/mcm", "property": "Bader charges", "method": {"name": "r²SCAN, with Bader's analysis of the density", "program": "our DFT code", "known_error": "In our tests on over 100 crystals, our DFT code's and VASP's mean charges of an element differed by 0.01 e in the median, and by about 0.3 e at most, in perchlorates, where our DFT code's match a calculation with all the electrons."}, "notes": ["A Bader charge is not an oxidation state: in a salt it's usually smaller, and in an alloy it also counts how the atoms share the space.", "Our own script averages the atoms' charges, and gives any maximum of the density on a bond between two like atoms of a non-metal or metalloid to those atoms.", "The remaining notes are on the crystal's structure and ground state.", "The gap in r²SCAN is typically 20 to 30% too narrow, by our tests."], "structure": {"cell": {"a": 7.885, "c": 12.296}, "sites": [["Rb", "4a", 0, 0, 0.25], ["Rb", "8h", 0.1794, 0.6794, 0], ["Mg", "4b", 0, 0.5, 0.25], ["H", "4c", 0, 0, 0], ["H", "16l", 0.1308, 0.6308, 0.3418]], "relaxed_in": "r²SCAN", "starting_structure": "a calculated one from the Materials Project"}, "values": {"mean_charges_e": {"Rb": 0.8, "Mg": 1.6, "H": -0.8}, "mean_basin_volumes_Å3": {"Rb": 29.9, "Mg": 7.2, "H": 18.9}}, "ground_state": {"method": "r²SCAN", "program": "our DFT code", "energy_above_hull_meV_per_atom": 15, "magnetic_order": "none"}, "run_times": {"this_property": ["Our DFT code, r²SCAN single point with Bader charges (18 atoms, 5×5×5 k-mesh): 18 s on 4 vCPUs (AMD EPYC)."]}}